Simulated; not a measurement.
{"formula": "BaLa3Ni2O8", "space_group": "Amm2", "property": "band gap and magnetic moments under pressure", "method": {"name": "r²SCAN+U (U = 2.4 eV on Ni), from cells of slightly less and more volume with the shape and atoms relaxed, at 0 K", "program": "dft", "known_error": "In our tests of r²SCAN on nine mostly stiff crystals without moments, the gap's dE/d ln V was on average 1.0 eV from the measured one and its dE/dP 7 meV per GPa, though a soft crystal's error per GPa can be many times that, and those tests say nothing of a magnet's slopes."}, "notes": ["The remaining notes are on the crystal's structure and ground state.", "In our tests on oxides of divalent Mn or Ni, the gap in r²SCAN with a U was mostly too narrow, by up to 1.8 eV.", "r²SCAN+U can choose the wrong magnetic order, or give one to a crystal that really has none."], "caution": "Some of these results are doubtful; see the notes after them.", "values": {"gap_slope_with_pressure_meV_per_GPa": 2.0, "gap_slope_with_log_volume_eV": -0.3, "least_direct_gap_slope_with_log_volume_eV": -0.3, "log_moment_slope_with_log_volume": 0.37, "hydrostatic_bulk_modulus_GPa": 150}, "structure": {"cell": {"a": 5.473, "b": 5.439, "c": 12.837}, "sites": [["Ba", "2a", 0, 0, 0], ["La", "2a", 0, 0, 0.2805], ["La", "2b", 0.5, 0, 0.5072], ["La", "2b", 0.5, 0, 0.7838], ["Ni", "2a", 0, 0, 0.642], ["Ni", "2b", 0.5, 0, 0.1405], ["O", "2a", 0, 0, 0.4686], ["O", "2a", 0, 0, 0.8014], ["O", "2b", 0.5, 0, 0.3254], ["O", "2b", 0.5, 0, 0.9695], ["O", "8f", 0.2623, 0.2497, 0.6501]], "relaxed_in": "r²SCAN+U (U = 2.4 eV on Ni)", "starting_structure": "a calculated one from the Alexandria database"}, "ground_state": {"method": "r²SCAN+U", "program": "dft", "energy_above_hull_meV_per_atom": 15, "band_gap_eV": 0.57, "magnetic_order": "ferromagnetic", "kind_of_order_is_decided_in_this_method": false}, "notes_on_the_results": {"notes": ["With 2% less and more volume (steps of 0.02 in ln V), and the shape and atoms relaxed, in the same magnetic order, the pressure changes by +3.14 and −2.86 GPa, which is a bulk modulus of 150 GPa. Each 1% of volume changes a by 0.35%, b by 0.34% and c by 0.31%.", "The r²SCAN+U gap changes by +6 meV when squeezed and by −6 meV when stretched, so dE/d ln V is −0.30 eV and dE/dP is 2.0 meV per GPa.", "The gap stays direct, so the least direct gap has nearly the same slope.", "The integral of the spin density's size, which is 0.24 μB per atom, changes by −0.73% when squeezed and by +0.77% when stretched, so d ln m/d ln V is 0.37. The net moment doesn't change.", "Its elastic constants didn't settle whether the structure is mechanically stable, and these results are for it with its symmetry kept.", "A slope of under 1 eV in the volume is within the method's error, so even its sign is unsure.", "The remaining notes are on the crystal's structure and ground state.", "The magnetic order is undecided, since the lowest states are too close to rank with confidence."]}, "run_times": {"this_property": ["r²SCAN+U relaxation in a fixed cell, 6 runs (14 atoms, 200 k-points, spin-polarised): from 22 s (2 steps) to 49 s (5 steps) on 16 vCPUs (AMD EPYC), summing to 3.8 min.", "r²SCAN+U single point with band energies, 3 runs (14 atoms, 200 k-points, bands at 47 k-points, spin-polarised): 16 to 28 s each on 16 vCPUs (AMD EPYC), summing to 61 s.", "Together these used 77 vCPU-minutes."]}}